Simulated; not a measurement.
{"formula": "VNiRhPd", "space_group": "I-4m2", "property": "relaxed structure and formation energy", "method": {"name": "r²SCAN", "program": "dft", "known_error": "On magnetic metals in our tests, it missed measured formation enthalpies by 0.08 eV per atom and volumes by 2% on average. Its competing phases and elements may have used any of our builds. Put on one zero, their energies agreed within 0.13 meV per atom in nine of ten, but about one magnetic run in fifty ended in another state."}, "notes": ["A learned potential took the relaxation's first steps, and DFT finished it. No distortion of lower symmetry was looked for, except any that an order of spins or orbitals brings, so the crystal may be unstable against one.", "The hull is built from a list of measured and predicted phases of these elements, in the same method. Most of those were relaxed by a learned potential and then loosely by DFT, which in a few left the potential's cell as it was.", "In our tests the cohesive energies of 22 transition metals missed by 0.4 eV per atom on average, and a compound carries its elements' errors in proportion.", "The states at the Fermi level are averaged over about 0.1 eV.", "Our list of phases has no other structure of this formula, so none was compared.", "r²SCAN can give a metal moments that are too large, or that the real one lacks, and can choose the wrong order."], "structure": {"cell": {"a": 3.636, "c": 7.878}, "sites": [["V", "2a", 0, 0, 0], ["Ni", "2c", 0, 0.5, 0.25], ["Rh", "2b", 0, 0, 0.5], ["Pd", "2d", 0, 0.5, 0.75]], "relaxed_in": "r²SCAN", "before_relaxation": {"source": "a calculated one from the Alexandria database", "space_group": "I-4m2", "cell": {"a": 3.7, "c": 7.815}, "sites": [["V", "2a", 0, 0, 0], ["Ni", "2c", 0, 0.5, 0.25], ["Rh", "2b", 0, 0, 0.5], ["Pd", "2d", 0, 0.5, 0.75]]}}, "values": {"formation_energy_eV_per_atom": -0.213, "energy_above_hull_meV_per_atom": 95, "cohesive_energy_eV_per_atom": 4.93, "band_gap_eV": 0.0, "states_at_fermi_level_per_eV_per_atom": 1.07, "unenhanced_sommerfeld_coefficient_mJ_per_K2_per_mol_of_atoms": 2.53, "density_g_per_cm3": 10.17, "volume_Å3_per_atom": 13.02, "magnetic_order": "ferrimagnetic", "kind_of_order_is_decided_in_this_method": true, "net_moment_μB_per_formula_unit": 0.2, "dimensions_of_bonding": 3, "is_polar": false, "nearest_neighbours_Å": {"Ni–Pd": 2.57, "V–Rh": 2.57}, "neighbours": {"V": "4 Rh at 2.57 Å, 4 Ni at 2.68 Å and 4 Pd at 2.68 Å [cuboctahedron]", "Ni": "4 Pd at 2.57 Å, 4 V at 2.68 Å and 4 Rh at 2.68 Å [cuboctahedron]", "Rh": "4 V at 2.57 Å, 4 Ni at 2.68 Å and 4 Pd at 2.68 Å [cuboctahedron]", "Pd": "4 Ni at 2.57 Å, 4 V at 2.68 Å and 4 Rh at 2.68 Å [cuboctahedron]"}, "shortest_distances_of_other_pairs_Å": {"V–V": 3.64, "Ni–Ni": 3.64, "Rh–Rh": 3.64, "Pd–Pd": 3.64}, "lowest_mixture_of_other_formulas": [{"formula": "VNi3", "space_group": "I4/mmm", "share_of_atoms": 0.333, "formation_energy_eV_per_atom": -0.223, "structure_is_from": "the Materials Project"}, {"formula": "VPd3", "space_group": "I4/mmm", "share_of_atoms": 0.333, "formation_energy_eV_per_atom": -0.278, "structure_is_from": "the Materials Project"}, {"formula": "VRh3", "space_group": "P6_3/mmc", "share_of_atoms": 0.333, "formation_energy_eV_per_atom": -0.424, "structure_is_from": "the Materials Project"}], "energy_above_that_mixture_meV_per_atom": 95}, "notes_on_the_results": {"notes": ["The formation energy is relative to bcc V, ferromagnetic fcc Ni, fcc Rh and fcc Pd (ferromagnetic in r²SCAN, unlike the real metal; the moments lower that metal by about 10 meV per Pd atom).", "The VRh₃ in the mixture lies 9 meV per atom below a measured form, which is in space group Pm-3m (COD 1523066)."]}, "run_times": {"relaxation_and_ground_state": ["The learned potential PET-OMat, first guess at the structure, which DFT may not use (4 atoms): 10 s on 4 vCPUs (AMD EPYC).", "r²SCAN single point, 9 runs: from 7 s (4 atoms, 864 k-points, light settings) to 24 s (8 atoms, 432 k-points, spin-polarised, light settings) on 4 vCPUs (Intel Xeon), summing to 2.2 min.", "r²SCAN single point, 6 runs (8 atoms, spin-polarised, light settings): from 18 s to 61 s (both of those: 512 k-points) on 16 vCPUs (Intel Xeon), summing to 3.4 min.", "r²SCAN relaxation, 2 runs (4 atoms, 800 k-points, 5 steps): 13 s and 34 s (spin-polarised) on 4 vCPUs (Intel Xeon).", "r²SCAN relaxation, 5 runs: from 12 s (4 atoms, 3,888 k-points, 4 steps) to 39 s (8 atoms, 400 k-points, spin-polarised, 6 steps) on 16 vCPUs, summing to 1.9 min.", "r²SCAN single point with band energies (4 atoms, 3,888 k-points, bands at 336 k-points, spin-polarised): 48 s on 16 vCPUs (Intel Xeon).", "Together these used 1.8 vCPU-hours."]}}